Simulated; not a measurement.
{"formula": "La6AuTe2", "space_group": "P-62m", "property": "Mössbauer parameters", "of": {"nucleus": "197Au"}, "method": {"name": "r²SCAN+rVV10", "program": "dft", "known_error": "Those of linear gold(I) were 11 to 38% too small, and those of square-planar gold(III) up to 1.9 mm/s off, most of all where the measured one is near zero. These runs use the DFT code's usual PAW data, as the ground state did."}, "notes": ["The hyperfine field rests on the calculated magnetic order, leaves out its orbital and dipolar parts, which can be as large, and isn't given as a value. It has hardly been tested at this nucleus, and may be several times off.", "Spin–orbit coupling is left out, which can move the gradients at and beside Au and Te. In our tests it moved some heavy elements' by next to nothing, and Bi's in Bi₂Se₃ by over half.", "The gradients are those of the magnetic state, whose order, uneven filling of the orbitals or slight distortion can give a site a gradient or an asymmetry that the structure's symmetry forbids.", "The line was fitted to shifts from −1.47 to +2.45 mm/s, so one outside that range may be further off."], "caution": "The crystal's structure or ground state is in some doubt; see the notes after the results.", "values": {"sites": {"Au": {"isomer_shift_mm_per_s": null, "quadrupole_splitting_mm_per_s": 2.5, "Vzz_1e21_V_per_m2": 23.5, "asymmetry": 0.06, "Vzz_axis": "along c", "contact_hyperfine_field_T": null}}}, "structure": {"cell": {"a": 8.89, "c": 4.147}, "sites": [["La", "3f", 0.4204, 0, 0], ["La", "3g", 0.7473, 0, 0.5], ["Au", "1a", 0, 0, 0], ["Te", "2d", "1/3", "2/3", 0.5]], "relaxed_in": "r²SCAN+rVV10", "starting_structure": "a calculated one from the Alexandria database"}, "ground_state": {"method": "r²SCAN+rVV10", "program": "dft", "energy_above_hull_meV_per_atom": 19, "magnetic_order": "ferromagnetic", "kind_of_order_is_decided_in_this_method": false}, "notes_on_the_results": {"notes": ["The parameters are for atoms at rest. Velocities are for the γ ray of 77.3 keV. The splitting has the sign of eQVzz, for the ground level's tabulated quadrupole moment Q of +547 mb (Stone, IAEA, INDC(NDS)-0833, 2021).", "At Au the isomer shift comes out as +7.48 mm/s.", "At Au the calculation gives a contact hyperfine field of +39.6 T, counted as positive along the crystal's net spin moment.", "The isomer shift is against a source in Pt, from the density at the nucleus by a straight line that is fitted to the measured shifts of 12 sites. It misses those by nearly a fifth of their range, so the shift isn't given as a value.", "The remaining notes are on the crystal's structure and ground state.", "The magnetic order is undecided, since the lowest states are too close to rank with confidence. DFT often gives a metal weak moments that the real one lacks, so this one's may not be real.", "In its magnetic order, a distortion shifts atoms by up to 0.01 Å, which is averaged out in the structure that is given."]}, "run_times": {"this_property": ["r²SCAN+rVV10 single point with electric field gradients (9 atoms, 1,440 k-points, spin-polarised): 13 min on 16 vCPUs (Intel Xeon).", "r²SCAN+rVV10 single point with electric field gradients on a coarser k-mesh as a check (9 atoms, 660 k-points, spin-polarised): 5.8 min on 16 vCPUs (Intel Xeon).", "Together these used 5.0 vCPU-hours."]}}